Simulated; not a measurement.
{"formula": "Pt2RhGe", "space_group": "Fmmm", "property": "electric field gradients and quadrupole couplings", "method": {"name": "r²SCAN", "program": "dft", "known_error": "These runs use's own PAW data, which differ from the ground state's."}, "notes": ["The gradients are for atoms at rest. Vzz is the tensor's principal value of largest size. A coupling is the size of eQVzz/h, for the isotope's tabulated quadrupole moment Q (Stone, IAEA, INDC(NDS)-0833, 2021). A site's number counts its element's sites in the structure's order.", "Spin–orbit coupling is left out, which can move the gradients at and beside Pt. In our tests it moved some heavy elements' by next to nothing, and Bi's in Bi₂Se₃ by over half."], "caution": "Some of these results are doubtful; see the notes after them.", "values": {"sites": {"Pt1": {"Vzz_1e21_V_per_m2": -16.0, "asymmetry": 0.06, "Vzz_axis": "along c"}, "Pt2": {"Vzz_1e21_V_per_m2": -14.1, "asymmetry": 0.4, "Vzz_axis": "along a"}, "Rh": {"Vzz_1e21_V_per_m2": -3.63, "asymmetry": 0.03}, "Ge": {"Vzz_1e21_V_per_m2": -8.31, "asymmetry": 0.36, "isotope": "73Ge", "quadrupole_coupling_size_MHz": 39.4, "highest_NQR_line_MHz": 6.49}}}, "structure": {"cell": {"a": 7.594, "b": 7.831, "c": 7.947}, "sites": [["Pt", "8f", 0.25, 0.25, 0.25], ["Pt", "8h", 0, 0.192, 0], ["Rh", "8g", 0.3126, 0, 0], ["Ge", "8i", 0, 0, 0.2502]], "relaxed_in": "r²SCAN", "starting_structure": "a calculated one, made by putting other elements into a structure from the Materials Project or the Crystallography Open Database and relaxing it with the learned potential PET-OMat"}, "ground_state": {"method": "r²SCAN", "program": "dft", "energy_above_hull_meV_per_atom": 36, "magnetic_order": "none"}, "notes_on_the_results": {"notes": ["By Löwdin's projections in the DFT code, Pt1's d orbitals hold 8.97 electrons, and dxy + dx²−y² − (dxz + dyz)/2 − dz² is −0.01, with z along the axis of Vzz; Pt2's d orbitals hold 8.96 electrons, and dxy + dx²−y² − (dxz + dyz)/2 − dz² is −0.06, with z along the axis of Vzz. These counts move charge from anions to cations, so they compare only between sites with like neighbours, and to about 0.03 electron. A positive imbalance makes Vzz more positive, but uneven p orbitals, which aren't counted, often outweigh it.", "The gradient at Pt1 and Pt2 is what is left of large parts that cancel.", "At Rh and Ge, a coarser mesh of k-points may change the gradient by up to a quarter, or by 0.04 × 10²¹ V/m² where it is small.", "We haven't compared a gradient at Pt1 and Pt2 with measurement, so the known error doesn't cover it."]}, "run_times": {"this_property": ["r²SCAN single point with electric field gradients (8 atoms, 15×15×15 k-mesh): 3.0 min on 4 vCPUs (Intel Xeon).", "r²SCAN single point with electric field gradients on a coarser k-mesh as a check (8 atoms, 12×12×12 k-mesh): 59 s on 4 vCPUs (Intel Xeon).", "r²SCAN single point (8 atoms, 9×9×9 k-mesh): 29 s on 4 vCPUs (AMD EPYC).", "Together these used 18 vCPU-minutes."]}}